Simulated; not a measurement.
{"formula": "Na2FeF6", "space_group": "I4/mmm", "property": "refractive index and optical absorption", "method": {"name": "r²SCAN+U by independent particles, moved to HSE06's gap, without excitons, local fields, phonons or spin–orbit coupling", "program": "dft", "known_error": "We have no test on magnets, and in our tests on 54 other crystals with direct gaps over 1.2 eV, it missed the refractive index measured below the gap by 3% on average."}, "notes": ["HSE06 can hold up moments and open a false gap in a compound that is really a metal, as many with one d electron or a mixed valence are.", "The onsets share the error of HSE06's gap. In our tests on 44 magnetic insulators of 3d metals, HSE06 missed the measured gap, mostly an edge of absorption, by 0.7 eV on average, and was usually too wide.", "Coordinates of k are in the reciprocal axes of the conventional cell.", "The remaining notes are on the crystal's structure and ground state.", "In our tests on five chlorides and bromides, the gap in r²SCAN with a U was up to 1.5 eV too narrow. We have tested no fluoride, whose gap may be several eV too narrow.", "r²SCAN+U can choose the wrong magnetic order, or give one to a crystal that really has none."], "caution": "Some of these results are doubtful; see the notes after them.", "values": {"refractive_index_at_long_wavelengths": 1.63, "electronic_permittivity": 2.67, "refractive_index_at_589_nm": 1.75, "refractive_index_at_589_nm_by_polarisation": {"across c": 1.68, "along c": 1.88}, "birefringence_at_long_wavelengths": 0.132, "birefringence_at_589_nm": 0.204, "abbe_number": null, "onset_of_direct_absorption_at_1_per_μm_eV": 1.97, "onset_above_band_gap_eV": 0.18, "onset_of_direct_absorption_at_10_per_μm_eV": 2.6, "direct_absorption_at_589_nm_per_μm": 1.5, "efficiency_of_an_ideal_solar_cell_0.5_μm_thick_by_direct_absorption_percent": 17.7}, "structure": {"cell": {"a": 5.617, "c": 7.061}, "sites": [["Na", "4d", 0, 0.5, 0.25], ["Fe", "2a", 0, 0, 0], ["F", "4e", 0, 0, 0.2477], ["F", "8h", 0.2355, 0.2355, 0]], "relaxed_in": "r²SCAN+U (U = 2.5 eV on Fe)", "starting_structure": "a calculated one from the Open Quantum Materials Database"}, "ground_state": {"method": "r²SCAN+U", "program": "dft", "energy_above_hull_meV_per_atom": 81, "magnetic_order": "ferromagnetic", "kind_of_order_is_decided_in_this_method": false}, "notes_on_the_results": {"notes": ["Every transition is moved up by 1.51 eV, which makes the least direct gap 1.81 eV, as in HSE06. That is also its band gap, to within 0.02 eV.", "The transition across r²SCAN+U's least direct gap, at the zone-boundary point k = (0, 0, 1), is forbidden or nearly so: its Kane energy 2|p|²/m is under 0.01 eV. No transition at that point up to 3.0 eV higher has a mean Kane energy of 1 eV.", "Some polarisation reaches 1 per μm at 1.91 eV, and at 2.26 eV all of them do, a spread of 0.35 eV. By axis, it is first reached at 1.91 eV across c and 2.26 eV along c.", "Up to 9 eV, the mean ε₂, smoothed by 0.1 eV, has peaks of 1.1 at 2.6 eV, 2.2 at 4.5 eV, 3.4 at 5.9 eV and 2.4 at 7.4 eV.", "Light of 589 nm lies above the direct gap, so the index there is the real part of a complex one, which we haven't tested and which can change fast with the wavelength. The mean index rises by 0.0978 from 656 to 486 nm, for an Abbe number of 7.7, which doesn't count, since the crystal absorbs at or near those wavelengths.", "Sunlight (AM1.5G) offers 19.8 mA/cm² above the band gap of 1.79 eV, of which a film 500 nm thick on a mirror, with no reflection at its front, absorbs 13.0. With only the radiative loss of a perfect absorber with that gap, a film's efficiency would be 17.7%. That is as uncertain as the absorption near the edge.", "The shift exceeds the gap that it corrects, so the strength of the absorption near the edge is uncertain. Where that absorption is strong, the index is uncertain too, even at long wavelengths. In a magnet one shift for all transitions is crude, and those within an ion's own shell, which colour many such crystals, are missing.", "The remaining notes are on the crystal's structure and ground state.", "Another structure of this formula, one built by analogy with a form of Li₂FeF₆, in space group C2, lies 79 meV per atom below the crystal.", "The magnetic order is undecided, since the lowest states are too close to rank with confidence.", "The gap depends on the order: in r²SCAN+U and on the same k-points, another state, with opposed spins and no net moment, has a gap that is 0.46 eV wider."]}, "run_times": {"this_property": ["HSE06 single point with band energies (9 atoms, 75 k-points, bands at 3 k-points, spin-polarised): 16 s on 16 vCPUs (AMD EPYC).", "r²SCAN+U single point with independent-particle optics (9 atoms, 8×8×8 k-mesh, 71 bands, k·p interpolation between the k-points, spin-polarised): 38 s on 4 vCPUs (AMD EPYC).", "r²SCAN+U single point with independent-particle optics (9 atoms, 8×8×8 k-mesh, 1 k-point for the optics, 16 empty bands, spin-polarised): 27 s on 4 vCPUs (AMD EPYC).", "Together these used 8.6 vCPU-minutes."]}}